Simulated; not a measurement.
{"formula": "BaCu2Ge3O9·H2O", "space_group": "Cmcm", "property": "magnetic ground state among collinear orders", "method": {"name": "r²SCAN", "program": "dft", "known_error": "On insulators without a U in our tests, it told rightly whether a magnet has a net moment or is an antiferromagnet in 124 of 135, missed measured ordered moments by 0.4 μB on average, and gave an order to 9 of 22 that really have none. Its competing phases and elements may have used any of our builds. Put on one zero, their energies agreed within 0.13 meV per atom in nine of ten, but about one magnetic run in fifty ended in another state."}, "notes": ["The moments are spins alone, and a site's is that within a sphere whose radius is about 0.4 of its atom's shortest bond.", "A label such as O3 counts that element's sites, in the structure's order."], "caution": "Some of these results are doubtful; see the notes after them.", "values": {"magnetic_order": "ferromagnetic", "kind_of_order_is_decided_in_this_method": false, "net_moment_μB_per_formula_unit": 2.0, "magnetisation_T": 0.11, "site_moments_μB": {"Cu": 0.68, "O3": 0.16, "O4": 0.13}, "list_of_orders": [{"order": "parallel spins", "energy_meV_per_magnetic_atom": 0}, {"order": "spins opposed in none of the Cu–Cu pairs at 2.80 Å, none at 5.51 Å and half at 6.81 Å", "energy_meV_per_magnetic_atom": 0.0}, {"order": "spins opposed in none of the Cu–Cu pairs at 2.80 Å, none at 5.51 Å and all at 6.81 Å", "energy_meV_per_magnetic_atom": 0.0}, {"order": "spins opposed in none of the Cu–Cu pairs at 2.80 Å, all at 5.51 Å and all at 6.81 Å", "energy_meV_per_magnetic_atom": 0.7}, {"order": "spins opposed in all of the Cu–Cu pairs at 2.80 Å, all at 5.51 Å and all at 6.81 Å", "energy_meV_per_magnetic_atom": 11.9}]}, "structure": {"cell": {"a": 5.59, "b": 11.025, "c": 13.626}, "sites": [["Ba", "4c", 0, 0.1681, 0.25], ["Cu", "8d", 0.25, 0.25, 0], ["Ge", "4a", 0, 0, 0], ["Ge", "8f", 0, 0.4708, 0.1229], ["O", "4c", 0, 0.4458, 0.25], ["O", "4c", 0, 0.7588, 0.25], ["O", "8f", 0, 0.1523, 0.556], ["O", "8f", 0, 0.3187, 0.0845], ["O", "16h", 0.2418, 0.0531, 0.0934], ["H", "8f", 0, 0.1903, 0.6906]], "relaxed_in": "r²SCAN", "starting_structure": "a calculated one from the Materials Project"}, "ground_state": {"method": "r²SCAN", "program": "dft", "energy_above_hull_meV_per_atom": 0}, "notes_on_the_results": {"notes": ["By their coarse meshes of k-points, the list's energies can be several meV off.", "The magnetic order is undecided, since the lowest states are too close to rank with confidence. One of them has opposed spins and no net moment, and the values are for another.", "This is the lowest state found from 15 collinear starts. The list's distances and energies, per Cu, are from rougher runs with fewer k-points, on the structure relaxed from parallel spins. With the full k-points, and relaxed only where that promised a gain, the best other state (spins opposed in none of the pairs at 2.80 Å, none at 5.51 Å and all at 6.81 Å) lies within 0.1 meV per Cu of it. An order that turns over less often, as with two layers up and two down, or unevenly, as with one spin in four, lies closer to parallel spins, at 0.0 meV per Cu in the rougher runs, but isn't counted as the best other state. In the rougher runs, an opposed order at +0.7 meV per Cu has a gap in r²SCAN that is 0.36 eV wider than parallel spins'. The list leaves out further states, from +0.7 up.", "By our own fit to the orders' energies, the couplings compete. So a non-collinear order, which this search leaves out, may be lower.", "Without a U, the gap in r²SCAN of a compound with moments on an open d shell can be several times too narrow."]}}